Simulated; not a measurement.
{"formula": "Lu3ScO6", "space_group": "R-3", "property": "point defect", "of": {"defect": "Zr on Lu's site"}, "method": {"name": "DD-RSH-CAM supercell at one k-point, with the atoms held where r²SCAN left them after a search in PBEsol, and corrected for its size", "program": "VASP 6.6.1, with our DFT code for the band gap and the permittivities, and pydefect 0.10.1 for the correction", "known_error": "Seventeen donors' levels were 0.19 eV from measured ones on average, but the six deeper than 0.1 eV were 0.4 off and the worst 1.7."}, "notes": ["Charges from +1 to −3 were calculated, in a supercell of 80 atoms whose images lie 10.8 Å apart. There, at one mean-value k-point, away from Γ, VASP relaxed 22 defect structures with PBEsol, and then, with r²SCAN, the best at each charge that the defect held. A relaxation stops, often at its first step in the second functional, once it is predicted to gain under 4 meV more in the first or 8 meV in the second, and that gain is counted. One that runs out of steps may have up to 50 meV left. The size correction (after Kumagai and Oba) uses a static permittivity of 11.4 to 13.1 by axis.", "VASP then ran DD-RSH-CAM on six of the defect's structures and on the perfect cell, with the atoms held. Those are the states that were stable in r²SCAN or might become so, with any other spin that lay lowest in PBEsol but that neither of the two could hold, and the hybrid hasn't tested any other charge. The valence-band top is the perfect cell's highest level, moved by r²SCAN's step from its k-point to the true top, and the gap of 7.3 eV is DD-RSH-CAM's by our DFT code. DD-RSH-CAM's share of exact exchange falls from 100% at short range to 25% at long range, which is the inverse of the crystal's electronic permittivity, and is half way between at 0.3 Å.", "Only the nearest neighbours are listed, so longer bonds may be left out.", "The remaining notes are on the crystal's structure and ground state.", "The gap in r²SCAN is typically 20 to 30% too narrow, by our tests."], "structure": {"cell": {"a": 9.266, "c": 10.786}, "sites": [["Lu", "18f", 0.0411, 0.2666, 0.2062], ["Sc", "3a", 0, 0, 0], ["Sc", "3b", 0, 0, 0.5], ["O", "18f", 0.0258, 0.2112, 0.4024], ["O", "18f", 0.0279, 0.1865, 0.8771]], "relaxed_in": "r²SCAN", "starting_structure": "a guess, made by putting other elements into another crystal's structure, and relaxing or resizing it with learned potentials"}, "values": {"host_band_gap_eV": 7.31, "stable_charges": [1, 0, -1, -2, -3], "transition_levels": [{"charges": "+1/0", "above_valence_band_eV": 6.59, "below_conduction_band_eV": 0.72}, {"charges": "0/-1", "above_valence_band_eV": 6.61, "below_conduction_band_eV": 0.71}, {"charges": "-1/-2", "above_valence_band_eV": 7.07, "below_conduction_band_eV": 0.25}, {"charges": "-2/-3", "above_valence_band_eV": 7.28, "below_conduction_band_eV": 0.03}]}, "ground_state": {"method": "r²SCAN", "program": "our DFT code", "energy_above_hull_meV_per_atom": 0, "magnetic_order": "none"}, "notes_on_the_results": {"notes": ["As the Fermi level rises through the gap, the defect's charge goes from +1 to 0, then −1, then −2, then −3. (+1/0) lies 6.59 eV above the valence-band top and 0.72 eV below the conduction-band bottom. (0/−1) lies 6.61 eV above the valence-band top and 0.71 eV below the conduction-band bottom. (−1/−2) lies 7.07 eV above the valence-band top and 0.25 eV below the conduction-band bottom. (−2/−3) lies 7.28 eV above the valence-band top and 0.03 eV below the conduction-band bottom.", "Counting from the valence-band top, the study from r²SCAN's energies, in HSE06's gap of 6.0 eV, has (+1/0) at 5.02 eV; (0/−1) unsettled at 5.72 eV; (−1/−2) at 5.85 eV. That puts (+1/0) 0.93 eV and (−1/−2) 0.10 eV below HSE06's conduction-band bottom. That study's energy at a charge of 0 isn't plain r²SCAN's, whose self-interaction tends to spread a carrier. The trapped electron's energy is taken from its orbital, as calculated in the same structure without that carrier.", "At a charge of +1, it has 6 O at 2.06 to 2.19 Å, where Lu had 6 O at 2.16 to 2.29 Å. At a charge of 0, with one unpaired electron and 83% of the atoms' spin on one Zr, it has 6 O at 2.06 to 2.28 Å, where Lu had 6 O at 2.16 to 2.29 Å. At a charge of −1, it has 5 O at 2.04 to 2.23 Å, where Lu had 6 O at 2.16 to 2.29 Å (of which 1 O is now 2.57 Å away), and lies 0.3 Å off the site. At a charge of −2, with one unpaired electron and 64% of the atoms' spin on one Zr, it has 5 O at 2.09 to 2.34 Å, where Lu had 6 O at 2.16 to 2.29 Å (of which 1 O is now 2.74 Å away), and lies 0.4 Å off the site. At a charge of −3, it has 6 O at 2.06 to 2.46 Å, where Lu had 6 O at 2.16 to 2.29 Å, and lies 0.3 Å off the site.", "With self-interaction taken out, the study in r²SCAN traps an electron 0.93 eV from the conduction-band bottom, at a charge of 0. Methods can differ by half an eV or more on such a carrier, even on one structure.", "Where Zr has a partly filled d or f shell, its levels are less sure, since its structures and spins come from semilocal functionals, and a hybrid too can misplace such a shell. That near the conduction-band bottom, and at so high a charge, (−1/−2) and (−2/−3) may not lie in the gap at all, given the error of the correction for the cell's size.", "The charges 0 and −2 are stable by 0.10 eV at most, which is within this method's error, so they may not all be stable. In the study in r²SCAN, the last electron at a charge of −1, −2 and −3 is bound hardly more deeply, if at all, than one that traps itself in the perfect crystal, which gains 0.33 eV with its self-interaction avoided. So it may belong or pass to the host, and those charges may not be stable. In our tests on nine oxides of Zn, Cd or main-group metals, DD-RSH-CAM's gap was always wider than the measured one, by 0.7 eV on average. So this gap may be too wide, and levels may lie nearer one edge or both than is given."]}, "run_times": {"this_property": ["Our DFT code, r²SCAN DFPT permittivity and Born charges with their ground state (20 atoms, 54 k-points, further k-points of its own for the field's response): 14 s on 16 vCPUs (AMD EPYC).", "Our DFT code, RPA@r²SCAN dielectric matrix at one q-point with its ground state (20 atoms, 4 k-points, 1,115 empty bands, 150 eV screening cutoff): 56 s on 16 vCPUs (Intel Xeon).", "Our DFT code, DD-RSH-CAM single point (20 atoms, 3×3×3 k-mesh): 51 s on 16 vCPUs (AMD EPYC).", "Our DFT code, r²SCAN single point (20 atoms, 54 k-points): 12 s on 4 vCPUs (AMD EPYC).", "Our DFT code, HSE06 single point (20 atoms, 3×3×3 k-mesh): 44 s on 16 vCPUs (AMD EPYC).", "Our DFT code, r²SCAN single point with band energies (20 atoms, 81 k-points, bands at 4 k-points): 15 s on 4 vCPUs (AMD EPYC).", "Our DFT code, r²SCAN DFPT Γ-point phonons, permittivity and Born charges with their ground state (20 atoms, 54 k-points, further k-points of its own for the field's response): 61 s on 16 vCPUs (AMD EPYC).", "pydefect, finite-size charge corrections, 36 runs: 2 to 4 s each on 4 vCPUs, summing to 88 s.", "Its runs, timed or not, include those on the perfect crystal, and the semilocal search for the defect's structures."]}}